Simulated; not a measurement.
{"step": "N(CH3)2* → CH3NCH2* + H*", "face": "NiSi(010)", "about": "Part of a network of reactions for the thermal atomic layer deposition of NiSi on itself. The slab was cut from the crystal at rev-vdW-DF2's lattice (a = 5.156, b = 3.364, c = 5.600 Å), and is 6.7 Å thick, with its lowest 40% of atoms held and Ni and Si outermost. In rev-vdW-DF2 its surface energy is 16% above that of the lowest face that was tried, (111), at chemical potentials midway between those of the film's equilibria with its two neighbouring solids. In rev-vdW-DF2's tests of this slab with Cl, CO and an adatom, a finer k-mesh than the energies' moved an energy of adsorption by up to 0.01 eV (0.9%), a wider cell (where the site was the same) by 0.05 eV (3.9%), and more held layers by 0.03 eV (2.3%), where the percentages are of those energies' mean size. Large adsorbates in the wide cell also shift the top atoms sideways, by up to 0.5 Å, which those tests don't cover. ", "method": "Plane-wave PAW DFT in our DFT code. rev-vdW-DF2 made the structures and vibrations, from starts that learned potentials proposed, and r²SCAN+rVV10, optB88-vdW and RPBE are single points on those structures. optB88-vdW is close kin to rev-vdW-DF2, so their agreement shows little, and RPBE has no dispersion, so it binds large fragments too weakly. A star marks what is adsorbed. Each fragment is alone in its cell on a clean face, where a film that grows is crowded and rough. Energies are electronic, with no zero-point energy unless they say so. The slab is Ni40Si40, with its lowest 32 atoms held, in a cell of 1.16 nm² by 22.5 Å, with a dipole correction. Its k-mesh is 2×2 shifted for structures and 3×3 shifted for energies, which are extrapolated from a Gaussian smearing of 0.2 eV. Each energy had a search for lower electronic states. rev-vdW-DF2's also tested for a magnet, and the other methods have spin only where it found one. Wavenumbers are with the slab held still, so by the reduced mass the stretch of a bond to one of its atoms is too low, by up to about half where that atom is much the lighter. Reactants and products are each at their lowest found, and apart, from runs that aren't among those timed here. Atoms count as bonded within 1.22 times the sum of their covalent radii plus 0.1 Å, and hollows of different stacking aren't told apart.", "search": "The learned potential PET-MAD began 18 scans and 40 guesses with the bonds half made, and refined the lowest, which it also tried at 24 other places. Another learned potential climbed from 32 copies of the lowest tops. DFT tried 4 of the lowest paths, and a lower one may exist. Moves between sites and conformers are taken to be faster than the step. One calculator jumped between all these structures, which is the likely cause of any warning on its trajectory's energy.", "known_errors": ["Against 15 barriers of small molecules on Ru, Rh, Ir and NiAl, derived from measurements (three are those of functionals that match molecular beams, one of them RPBE), the mean absolute error was 0.41 eV (46% of the mean size) in rev-vdW-DF2, 0.50 (55%) in r²SCAN+rVV10, 0.35 (39%) in optB88-vdW and 0.16 (18%) in RPBE. On average rev-vdW-DF2 put the 7 from the gas 0.56 eV (77%) too low, the 5 splittings on the surface 0.29 eV (31%) too low and the 3 recombinations 0.28 eV (22%) too high. In rev-vdW-DF2, 29 differences between them of over 0.2 eV (0.87 on average) were 58% off, and 86% had the right sign. So rev-vdW-DF2 missed our pass mark (0.2 eV and 25%, with differences under 50% off and 85% right in sign). RPBE met it. Trends between faces are barely tested. No measured case had a halogen, a precursor or a large ligand, or was on Mo or a silicide.", "A random 162 steps were searched again on PET-MAD alone, about three times as hard and from another seed. In rev-vdW-DF2 its top was over 0.1 eV lower (about 14% of a typical barrier) in 24, and that much higher in 11. Only 10 of the lower ones were converged saddles that lead to the products, and those were at most 0.5 eV lower.", "As a test of the program alone, VASP made r²SCAN+rVV10 single points on the same structures for 1099 steps of smaller fragments without spin. Its barriers differed from our DFT code's by a mean 0.004 eV (0.6% of their mean size), and by at most 0.03."], "outcome": "The top is a saddle that was converged on DFT's forces, with a negative curvature along its mode. DFT relaxations from its two sides gave the structures before and after it. Those could stop at 0.05 eV/Å, so either may be a shelf and no true minimum.", "top_above_the_reactants_eV": {"rev-vdW-DF2": 0.71, "r²SCAN+rVV10": 0.68, "optB88-vdW": 0.71, "RPBE": 0.66, "range": "0.05 eV, 7% of their mean size (0.03 eV without RPBE)"}, "reaction_energy_eV": {"rev-vdW-DF2": -0.46, "r²SCAN+rVV10": -0.68, "optB88-vdW": -0.45, "RPBE": -0.48, "range": "0.23 eV, 44% of their mean size (0.23 eV without RPBE)", "signs": "agree"}, "rates": {"about": "By transition-state theory, at kT/h over the highest in free energy of the top and the two sides, with no tunnelling, diffusion or count of equivalent paths. Where two fragments meet, a constant is per site, and is to be multiplied by both coverages. The adsorbate's atoms vibrate harmonically on a rigid slab, with imaginary modes and those under 50 cm⁻¹ raised to that, which understates the entropy of what is loosely bound.", "°C": [200, 300, 400], "forward": {"rev-vdW-DF2_zero_point_change_to_the_top_eV": -0.12, "rev-vdW-DF2_prefactor_over_the_top_at_300_°C_per_s": "9.3e+12", "log10_rate_constant_per_s": {"rev-vdW-DF2": [6.6, 7.8, 8.6], "r²SCAN+rVV10": [7.0, 8.1, 8.8], "optB88-vdW": [6.6, 7.8, 8.6], "RPBE": [7.2, 8.2, 9.0], "range": [0.6, 0.4, 0.4], "range_without_RPBE": [0.4, 0.3, 0.2]}}, "backward": {"rev-vdW-DF2_zero_point_change_to_the_top_eV": -0.03, "rev-vdW-DF2_prefactor_over_the_top_at_300_°C_per_s": "1.7e+13", "log10_rate_constant_per_s": {"rev-vdW-DF2": [1.0, 3.1, 4.7], "r²SCAN+rVV10": [-1.0, 1.5, 3.3], "optB88-vdW": [1.1, 3.2, 4.8], "RPBE": [1.3, 3.4, 4.9], "range": [2.3, 1.9, 1.6], "range_without_RPBE": [2.1, 1.7, 1.5]}}}, "in_rev-vdW-DF2": {"apart": {"N(CH3)2*": "N to 2 Si", "CH3NCH2*": "C to 1 Si; N to 1 Ni and 1 Si", "H*": "H to 1 Si"}, "along_the_path": {"before": {"eV_against_the_top_on_the_structures_mesh": -0.56, "parting_C6–H9_Å": 1.11, "bonded": "N to 1 Si"}, "top": {"eV_against_the_top_on_the_structures_mesh": 0.0, "parting_C6–H9_Å": 1.93, "bonded": "N to 1 Si; H to 1 Si"}, "after": {"eV_against_the_top_on_the_structures_mesh": 0.0, "parting_C6–H9_Å": 2.23, "bonded": "N to 1 Si; H to 1 Si"}}, "at_the_top": {"bonds_to_the_slab_Å": {"N5–Si(s)": [1.89], "H9–Si(s)": [1.55]}, "own_bonds_Å": {"C1–H2": 1.1, "C1–H3": 1.1, "C1–H4": 1.1, "C1–N5": 1.47, "N5–C6": 1.3, "C6–H7": 1.09, "C6–H8": 1.1}, "bader_charge_e": -0.79, "bader_charges_e": {"C1": 0.3, "H2": 0.03, "H3": 0.04, "H4": 0.05, "N5": -1.4, "C6": 0.59, "H7": 0.07, "H8": 0.09, "H9": -0.56}, "work_function_eV": {"clean": 5.01, "with_it": 4.04}, "largest_move_of_a_slab_atom_Å": 0.15, "wavenumbers_cm-1": "92i 81 120 163 234 269 324 516 555 611 741 916 960 1073 1096 1216 1364 1389 1414 1432 1519 1730 2902 2963 2987 3028 3097", "structure_Å": "C1 0.00 0.00 2.56; H2 0.12 -0.37 3.59; H3 -0.40 1.02 2.57; H4 0.98 0.02 2.06; N5 -0.92 -0.87 1.82; C6 -1.19 -2.05 2.31; H7 -0.81 -2.34 3.29; H8 -1.95 -2.67 1.82; H9 0.08 -3.21 1.41; Si(s) -1.51 -0.44 0.07; Si(s) 0.73 -3.06 0.01"}}, "run_times": ["a search for a fragment's poses with the learned potential PET-MAD (89 atoms): 415 s on 16 vCPUs (Intel Xeon).", "a search for a step's saddles with the learned potential PET-MAD (89 atoms): 558 s on 16 vCPUs (Intel Xeon).", "rev-vdW-DF2 search for a saddle and its ends in our DFT code, with the learned potential PET-MAD choosing the steps, 2 runs (89 atoms): 388 to 796 s each on 16 vCPUs (AMD EPYC, Intel Xeon).", "rev-vdW-DF2 relaxation of a slab in our DFT code (80 atoms): 40 s on 16 vCPUs (Intel Xeon).", "rev-vdW-DF2 single point on a slab in our DFT code, with a search for lower electronic states, 3 runs (80 to 89 atoms): 25 to 508 s each on 16 vCPUs (AMD EPYC, Intel Xeon).", "r²SCAN+rVV10 single point on a slab in our DFT code, with a search for lower electronic states, 2 runs (80 to 89 atoms): 169 to 243 s each on 16 vCPUs (AMD EPYC, Intel Xeon).", "optB88-vdW single point on a slab in our DFT code, with a search for lower electronic states, 2 runs (80 to 89 atoms): 48 to 49 s each on 16 vCPUs (AMD EPYC, Intel Xeon).", "RPBE single point on a slab in our DFT code, with a search for lower electronic states, 2 runs (80 to 89 atoms): 28 to 111 s each on 16 vCPUs (AMD EPYC, Intel Xeon).", "searches for saddles and their ends with a learned potential, and not DFT (89 atoms): 18 s on one shared H100.", "rev-vdW-DF2 force constants of an adsorbate by finite differences in our DFT code, 2 runs (89 atoms): 335 to 404 s each on 16 vCPUs (AMD EPYC)."]}